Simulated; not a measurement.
{"material": "amorphous Sr₀.₉La₀.₁O₀.₉N₀.₁ on GaN", "family": "amorphous insulators on GaN and silicon carbide", "design": {"channel": "GaN", "host": "Sr", "guest": "La", "share": 0.1, "nitrogen": 0.1}, "what": "one periodic stack of amorphous Sr₀.₉La₀.₁O₀.₉N₀.₁ and GaN(0001), with two interfaces", "formula": "Ga120La5Sr48H18N127O54", "method": "Quenched from the melt with the learned potential PET-MAD, and partly relaxed in r²SCAN with the channel's inner planes held. The barriers use this stack's line-up, HSE06 edges for the channel, and dielectric-dependent PBE0 edges for the vibrating glass. The channel is two mirrored halves, whose backs are capped with hydrogen and face each other across a gap.", "check_against_measurements": {"summary": "Barriers for holes were compared with 18 photoemission values from three groups, mostly of simple oxides on GaN. A change of insulator within one group's values was 0.63 eV off, against 1.03 eV for predicting no change, but among the metal oxides alone it was hardly better than predicting no change. Barriers for electrons failed the same check (1.6 eV off, no better than no change), and oxynitrides, the interface's own dipole and the other properties are unchecked.", "properties": {"barrier for holes": {"bar": "missed, with an error in a change of 0.63 eV, where 0.5 was allowed and predicting no change gives 1.03", "least_change_taken_as_resolved": "0.65 eV"}}, "failed": {"barrier for electrons": "an error in a change of 1.63 eV, against a bar of 0.50 and 1.60 for predicting no change"}}, "caveats": ["By our own rule, a cell is partly crystallised if its cations' strongest Bragg peak is over half a perfect crystal's. Glassy ones have 0.15 to 0.4 of it, and some lie between.", "The hybrid's gaps of these glasses can miss those of real films by about 2 eV either way. Silica's is 9.9 eV against a measured 8.9 (Afanas'ev and Stesmans, 2000), and MgO's barriers on GaN are 2.3 eV for holes and 0.1 for electrons, against a measured 1.2 and 2.8 (Supardan and colleagues, 2019)."], "caution": "Some of these results are doubtful; see the notes after them.", "quench_ps": 13.8, "partly_crystallised": false, "strongest_bragg_peak_of_the_cations": 0.272, "barriers_ev": {"electrons": null, "holes": null}, "r2scan_gap_at_one_k_point_ev": 0.201, "largest_force_left_ev_angstrom": 0.271, "structure_from_learned_potential": {"lattice_angstrom": [[9.567, 5.524, 0.0], [-9.567, 5.524, 0.0], [0.0, 0.0, 54.456]], "sites_fractional": [["Ga", 0.0064, 0.5044, 0.5187], ["Ga", 0.158, 0.8324, 0.5155], ["Ga", 0.9825, 0.9859, 0.5148], ["Ga", 0.1605, 0.3234, 0.5182], ["Ga", 0.3379, 0.6638, 0.5083], ["Ga", 0.3428, 0.1684, 0.517], ["Ga", 0.5092, 0.5064, 0.5165], ["Ga", 0.6945, 0.8401, 0.513], ["Ga", 0.4903, 0.9849, 0.5165], ["Ga", 0.6703, 0.3424, 0.517], ["Ga", 0.8358, 0.6692, 0.505], ["Ga", 0.8282, 0.1666, 0.5177], ["N", 0.1716, 0.6696, 0.504], ["N", 0.3301, 0.995, 0.504], ["N", 0.1636, 0.1563, 0.506], ["N", 0.3322, 0.4924, 0.5046], ["N", 0.5123, 0.8295, 0.5041], ["N", 0.5037, 0.3388, 0.5038], ["N", 0.6673, 0.6664, 0.5006], ["N", 0.8374, 0.0148, 0.5011], ["N", 0.6584, 0.1642, 0.5058], ["N", 0.8413, 0.5028, 0.5034], ["N", 0.0008, 0.8363, 0.5004], ["N", 0.9983, 0.3345, 0.5055], ["Ga", 0.1645, 0.6666, 0.4673], ["Ga", 0.3333, 0.0002, 0.4681], ["Ga", 0.1667, 0.1653, 0.4689], ["Ga", 0.3327, 0.4958, 0.4675], ["Ga", 0.5033, 0.8356, 0.467], ["Ga", 0.5007, 0.3337, 0.4681], ["Ga", 0.6636, 0.666, 0.4654], ["Ga", 0.8348, 0.0033, 0.4664], ["Ga", 0.666, 0.1662, 0.4689], ["Ga", 0.834, 0.4963, 0.4669], ["Ga", 0.003, 0.8369, 0.4653], ["Ga", 0.9996, 0.3328, 0.469], ["N", 0.0, 0.5, 0.4558], ["N", 0.1667, 0.8333, 0.4558], ["N", 0.0, 0.0, 0.4558], ["N", 0.1667, 0.3333, 0.4558], ["N", 0.3333, 0.6667, 0.4558], ["N", 0.3333, 0.1667, 0.4558], ["N", 0.5, 0.5, 0.4558], ["N", 0.6667, 0.8333, 0.4558], ["N", 0.5, 0.0, 0.4558], ["N", 0.6667, 0.3333, 0.4558], ["N", 0.8333, 0.6667, 0.4558], ["N", 0.8333, 0.1667, 0.4558], ["Ga", 0.0, 0.5, 0.4198], ["Ga", 0.1667, 0.8333, 0.4198], ["Ga", 0.0, 0.0, 0.4198], ["Ga", 0.1667, 0.3333, 0.4198], ["Ga", 0.3333, 0.6667, 0.4198], ["Ga", 0.3333, 0.1667, 0.4198], ["Ga", 0.5, 0.5, 0.4198], ["Ga", 0.6667, 0.8333, 0.4198], ["Ga", 0.5, 0.0, 0.4198], ["Ga", 0.6667, 0.3333, 0.4198], ["Ga", 0.8333, 0.6667, 0.4198], ["Ga", 0.8333, 0.1667, 0.4198], ["N", 0.1667, 0.6667, 0.4081], ["N", 0.3333, 1.0, 0.4081], ["N", 0.1667, 0.1667, 0.4081], ["N", 0.3333, 0.5, 0.4081], ["N", 0.5, 0.8333, 0.4081], ["N", 0.5, 0.3333, 0.4081], ["N", 0.6667, 0.6667, 0.4081], ["N", 0.8333, 1.0, 0.4081], ["N", 0.6667, 0.1667, 0.4081], ["N", 0.8333, 0.5, 0.4081], ["N", 0.0, 0.8333, 0.4081], ["N", 1.0, 0.3333, 0.4081], ["Ga", 0.1667, 0.6667, 0.3722], ["Ga", 0.3333, 1.0, 0.3722], ["Ga", 0.1667, 0.1667, 0.3722], ["Ga", 0.3333, 0.5, 0.3722], ["Ga", 0.5, 0.8333, 0.3722], ["Ga", 0.5, 0.3333, 0.3722], ["Ga", 0.6667, 0.6667, 0.3722], ["Ga", 0.8333, 1.0, 0.3722], ["Ga", 0.6667, 0.1667, 0.3722], ["Ga", 0.8333, 0.5, 0.3722], ["Ga", 0.0, 0.8333, 0.3722], ["Ga", 1.0, 0.3333, 0.3722], ["N", 0.0, 0.5, 0.3604], ["N", 0.1667, 0.8333, 0.3604], ["N", 0.0, 0.0, 0.3604], ["N", 0.1667, 0.3333, 0.3604], ["N", 0.3333, 0.6667, 0.3604], ["N", 0.3333, 0.1667, 0.3604], ["N", 0.5, 0.5, 0.3604], ["N", 0.6667, 0.8333, 0.3604], ["N", 0.5, 0.0, 0.3604], ["N", 0.6667, 0.3333, 0.3604], ["N", 0.8333, 0.6667, 0.3604], ["N", 0.8333, 0.1667, 0.3604], ["Ga", 0.0, 0.5, 0.3245], ["Ga", 0.1667, 0.8333, 0.3245], ["Ga", 0.0, 0.0, 0.3245], ["Ga", 0.1667, 0.3333, 0.3245], ["Ga", 0.3333, 0.6667, 0.3245], ["Ga", 0.3333, 0.1667, 0.3245], ["Ga", 0.5, 0.5, 0.3245], ["Ga", 0.6667, 0.8333, 0.3245], ["Ga", 0.5, 0.0, 0.3245], ["Ga", 0.6667, 0.3333, 0.3245], ["Ga", 0.8333, 0.6667, 0.3245], ["Ga", 0.8333, 0.1667, 0.3245], ["N", 0.1667, 0.6667, 0.3127], ["N", 0.3333, 1.0, 0.3127], ["N", 0.1667, 0.1667, 0.3127], ["N", 0.3333, 0.5, 0.3127], ["N", 0.5, 0.8333, 0.3127], ["N", 0.5, 0.3333, 0.3127], ["N", 0.6667, 0.6667, 0.3127], ["N", 0.8333, 1.0, 0.3127], ["N", 0.6667, 0.1667, 0.3127], ["N", 0.8333, 0.5, 0.3127], ["N", 0.0, 0.8333, 0.3127], ["N", 1.0, 0.3333, 0.3127], ["H", 0.3333, 1.0, 0.294], ["H", 0.1667, 0.1667, 0.294], ["H", 0.3333, 0.5, 0.294], ["H", 0.5, 0.8333, 0.294], ["H", 0.6667, 0.6667, 0.294], ["H", 0.6667, 0.1667, 0.294], ["H", 0.8333, 0.5, 0.294], ["H", 0.0, 0.8333, 0.294], ["H", 1.0, 0.3333, 0.294], ["Ga", 0.0034, 0.5204, 0.9998], ["Ga", 0.1454, 0.8089, 0.0029], ["Ga", 0.0023, 0.0023, 0.9979], ["Ga", 0.1832, 0.3602, 0.9977], ["Ga", 0.3292, 0.6428, 0.998], ["Ga", 0.3334, 0.1672, 0.9995], ["Ga", 0.5251, 0.4991, 0.9997], ["Ga", 0.67, 0.8295, 0.9995], ["Ga", 0.4904, 0.988, 0.9978], ["Ga", 0.6618, 0.3537, 0.0007], ["Ga", 0.8479, 0.6613, 0.003], ["Ga", 0.8332, 0.1877, 0.9987], ["N", 0.1782, 0.6633, 0.0134], ["N", 0.3217, 0.9889, 0.0097], ["N", 0.1658, 0.1754, 0.0088], ["N", 0.3549, 0.4998, 0.0132], ["N", 0.4973, 0.8242, 0.0095], ["N", 0.4912, 0.3244, 0.0144], ["N", 0.6807, 0.6715, 0.0125], ["N", 0.8343, 0.0106, 0.0086], ["N", 0.6557, 0.1691, 0.0094], ["N", 0.8335, 0.4933, 0.0149], ["N", 0.9997, 0.8421, 0.014], ["N", 0.0075, 0.3477, 0.0099], ["Ga", 0.1686, 0.6656, 0.0485], ["Ga", 0.3324, 0.9992, 0.0469], ["Ga", 0.1668, 0.1686, 0.0464], ["Ga", 0.3361, 0.4998, 0.048], ["Ga", 0.4987, 0.8312, 0.0466], ["Ga", 0.4987, 0.3326, 0.0489], ["Ga", 0.6674, 0.6669, 0.048], ["Ga", 0.8339, 0.0016, 0.0464], ["Ga", 0.6645, 0.1671, 0.0465], ["Ga", 0.8332, 0.4983, 0.0495], ["Ga", 0.9999, 0.8354, 0.049], ["Ga", 0.0017, 0.3355, 0.0467], ["N", 0.0, 0.5, 0.0594], ["N", 0.1667, 0.8333, 0.0594], ["N", 0.0, 0.0, 0.0594], ["N", 0.1667, 0.3333, 0.0594], ["N", 0.3333, 0.6667, 0.0594], ["N", 0.3333, 0.1667, 0.0594], ["N", 0.5, 0.5, 0.0594], ["N", 0.6667, 0.8333, 0.0594], ["N", 0.5, 0.0, 0.0594], ["N", 0.6667, 0.3333, 0.0594], ["N", 0.8333, 0.6667, 0.0594], ["N", 0.8333, 0.1667, 0.0594], ["Ga", 0.0, 0.5, 0.0954], ["Ga", 0.1667, 0.8333, 0.0954], ["Ga", 0.0, 0.0, 0.0954], ["Ga", 0.1667, 0.3333, 0.0954], ["Ga", 0.3333, 0.6667, 0.0954], ["Ga", 0.3333, 0.1667, 0.0954], ["Ga", 0.5, 0.5, 0.0954], ["Ga", 0.6667, 0.8333, 0.0954], ["Ga", 0.5, 0.0, 0.0954], ["Ga", 0.6667, 0.3333, 0.0954], ["Ga", 0.8333, 0.6667, 0.0954], ["Ga", 0.8333, 0.1667, 0.0954], ["N", 0.1667, 0.6667, 0.1071], ["N", 0.3333, 1.0, 0.1071], ["N", 0.1667, 0.1667, 0.1071], ["N", 0.3333, 0.5, 0.1071], ["N", 0.5, 0.8333, 0.1071], ["N", 0.5, 0.3333, 0.1071], ["N", 0.6667, 0.6667, 0.1071], ["N", 0.8333, 1.0, 0.1071], ["N", 0.6667, 0.1667, 0.1071], ["N", 0.8333, 0.5, 0.1071], ["N", 0.0, 0.8333, 0.1071], ["N", 1.0, 0.3333, 0.1071], ["Ga", 0.1667, 0.6667, 0.1431], ["Ga", 0.3333, 1.0, 0.1431], ["Ga", 0.1667, 0.1667, 0.1431], ["Ga", 0.3333, 0.5, 0.1431], ["Ga", 0.5, 0.8333, 0.1431], ["Ga", 0.5, 0.3333, 0.1431], ["Ga", 0.6667, 0.6667, 0.1431], ["Ga", 0.8333, 1.0, 0.1431], ["Ga", 0.6667, 0.1667, 0.1431], ["Ga", 0.8333, 0.5, 0.1431], ["Ga", 0.0, 0.8333, 0.1431], ["Ga", 1.0, 0.3333, 0.1431], ["N", 0.0, 0.5, 0.1548], ["N", 0.1667, 0.8333, 0.1548], ["N", 0.0, 0.0, 0.1548], ["N", 0.1667, 0.3333, 0.1548], ["N", 0.3333, 0.6667, 0.1548], ["N", 0.3333, 0.1667, 0.1548], ["N", 0.5, 0.5, 0.1548], ["N", 0.6667, 0.8333, 0.1548], ["N", 0.5, 0.0, 0.1548], ["N", 0.6667, 0.3333, 0.1548], ["N", 0.8333, 0.6667, 0.1548], ["N", 0.8333, 0.1667, 0.1548], ["Ga", 0.0, 0.5, 0.1908], ["Ga", 0.1667, 0.8333, 0.1908], ["Ga", 0.0, 0.0, 0.1908], ["Ga", 0.1667, 0.3333, 0.1908], ["Ga", 0.3333, 0.6667, 0.1908], ["Ga", 0.3333, 0.1667, 0.1908], ["Ga", 0.5, 0.5, 0.1908], ["Ga", 0.6667, 0.8333, 0.1908], ["Ga", 0.5, 0.0, 0.1908], ["Ga", 0.6667, 0.3333, 0.1908], ["Ga", 0.8333, 0.6667, 0.1908], ["Ga", 0.8333, 0.1667, 0.1908], ["N", 0.1667, 0.6667, 0.2025], ["N", 0.3333, 1.0, 0.2025], ["N", 0.1667, 0.1667, 0.2025], ["N", 0.3333, 0.5, 0.2025], ["N", 0.5, 0.8333, 0.2025], ["N", 0.5, 0.3333, 0.2025], ["N", 0.6667, 0.6667, 0.2025], ["N", 0.8333, 1.0, 0.2025], ["N", 0.6667, 0.1667, 0.2025], ["N", 0.8333, 0.5, 0.2025], ["N", 0.0, 0.8333, 0.2025], ["N", 1.0, 0.3333, 0.2025], ["H", 0.3333, 1.0, 0.2213], ["H", 0.1667, 0.1667, 0.2213], ["H", 0.3333, 0.5, 0.2213], ["H", 0.5, 0.8333, 0.2213], ["H", 0.6667, 0.6667, 0.2213], ["H", 0.6667, 0.1667, 0.2213], ["H", 0.8333, 0.5, 0.2213], ["H", 0.0, 0.8333, 0.2213], ["H", 1.0, 0.3333, 0.2213], ["O", 0.832, 0.8661, 0.5392], ["N", 0.2713, 0.1515, 0.6643], ["Sr", 0.5444, 0.8118, 0.6881], ["O", 0.7118, 0.3786, 0.5499], ["O", 0.2979, 0.9619, 0.8613], ["N", 0.6371, 0.4681, 0.9719], ["Sr", 0.989, 0.3326, 0.574], ["Sr", 0.0705, 0.0556, 0.9094], ["O", 0.1698, 0.1135, 0.5973], ["Sr", 0.1602, 0.898, 0.6763], ["O", 0.9396, 0.1874, 0.6108], ["N", 0.0014, 0.6716, 0.9761], ["Sr", 0.1229, 0.7763, 0.8879], ["O", 0.4549, 0.3589, 0.6148], ["N", 0.2589, 0.5103, 0.9675], ["N", 0.6197, 0.8529, 0.6447], ["O", 0.4937, 0.3394, 0.7083], ["Sr", 0.8324, 0.0374, 0.9485], ["Sr", 0.4169, 0.7805, 0.7869], ["Sr", 0.089, 0.7866, 0.7945], ["Sr", 0.2246, 0.1208, 0.8436], ["O", 0.5783, 0.9984, 0.7168], ["O", 0.5561, 0.5584, 0.5483], ["La", 0.8304, 0.7167, 0.9507], ["Sr", 0.058, 0.1, 0.7705], ["Sr", 0.166, 0.2606, 0.6313], ["O", 0.0785, 0.5397, 0.8998], ["Sr", 0.7298, 0.1048, 0.6355], ["O", 0.029, 0.5322, 0.5518], ["O", 0.1706, 0.3174, 0.8416], ["Sr", 0.2262, 0.194, 0.7146], ["O", 0.9975, 0.9635, 0.9634], ["O", 0.3923, 0.6319, 0.589], ["Sr", 0.9477, 0.5266, 0.7481], ["O", 0.5525, 0.4309, 0.7984], ["Sr", 0.7879, 0.2696, 0.7912], ["O", 0.4554, 0.9291, 0.5493], ["O", 0.6013, 0.1722, 0.6071], ["Sr", 0.6073, 0.768, 0.5693], ["Sr", 0.3598, 0.7577, 0.633], ["Sr", 0.7096, 0.0059, 0.7546], ["Sr", 0.4954, 0.1419, 0.6924], ["O", 0.9627, 0.8532, 0.7716], ["Sr", 0.6054, 0.2157, 0.9516], ["O", 0.9775, 0.4801, 0.706], ["Sr", 0.1688, 0.3839, 0.8844], ["O", 0.925, 0.7818, 0.9136], ["La", 0.6024, 0.1592, 0.5668], ["O", 0.3142, 0.7973, 0.6787], ["O", 0.8033, 0.5946, 0.8625], ["O", 0.9802, 0.2181, 0.9159], ["O", 0.3006, 0.2802, 0.9044], ["O", 0.4859, 0.2634, 0.8509], ["Sr", 0.3716, 0.3693, 0.9465], ["Sr", 0.4332, 0.4244, 0.6724], ["O", 0.2213, 0.9764, 0.7192], ["Sr", 0.7615, 0.0996, 0.8923], ["Sr", 0.5164, 0.5959, 0.6226], ["O", 0.8686, 0.5399, 0.7987], ["Sr", 0.4311, 0.1847, 0.7731], ["O", 0.6436, 0.2292, 0.9084], ["Sr", 0.8367, 0.4226, 0.884], ["O", 0.9496, 0.078, 0.7279], ["O", 0.7722, 0.6018, 0.7361], ["O", 0.6738, 0.8807, 0.9131], ["O", 0.2724, 0.8615, 0.6043], ["La", 0.4251, 0.1647, 0.8904], ["Sr", 0.943, 0.8503, 0.7258], ["Sr", 0.3174, 0.371, 0.8006], ["O", 0.1552, 0.3077, 0.5513], ["Sr", 0.8435, 0.6362, 0.5625], ["O", 0.9445, 0.0124, 0.8687], ["O", 0.2968, 0.3025, 0.7574], ["O", 0.2867, 0.5044, 0.6463], ["Sr", 0.4949, 0.5147, 0.7364], ["N", 0.7811, 0.2354, 0.8494], ["O", 0.3936, 0.5695, 0.703], ["Sr", 0.8167, 0.7979, 0.6456], ["O", 0.0887, 0.8099, 0.5466], ["O", 0.3553, 0.1741, 0.9655], ["Sr", 0.7359, 0.6563, 0.7769], ["O", 0.6749, 0.8011, 0.9657], ["O", 0.3975, 0.1833, 0.5494], ["Sr", 0.3531, 0.1093, 0.6237], ["O", 0.2027, 0.716, 0.7657], ["Sr", 0.0324, 0.4275, 0.9415], ["Sr", 0.2555, 0.7143, 0.5698], ["Sr", 0.2271, 0.9373, 0.9538], ["O", 0.8044, 0.1397, 0.5516], ["O", 0.25, 0.9796, 0.9129], ["Sr", 0.3691, 0.3649, 0.5733], ["O", 0.7855, 0.7578, 0.5948], ["Sr", 0.1902, 0.5463, 0.6839], ["O", 0.5711, 0.7417, 0.7641], ["O", 0.8301, 0.2329, 0.9654], ["Sr", 0.9381, 0.0169, 0.5831], ["O", 0.9015, 0.1354, 0.7953], ["N", 0.5324, 0.0369, 0.791], ["Sr", 0.7762, 0.7788, 0.8818], ["O", 0.2357, 0.1161, 0.8018], ["O", 0.6646, 0.5587, 0.6546], ["O", 0.8123, 0.276, 0.7499], ["O", 0.4723, 0.9655, 0.9633], ["La", 0.6965, 0.4438, 0.8303], ["Sr", 0.514, 0.0662, 0.8358], ["Sr", 0.2348, 0.9861, 0.5723], ["O", 0.6995, 0.2587, 0.6667], ["Sr", 0.8449, 0.2238, 0.7097], ["O", 0.9209, 0.7778, 0.6829], ["Sr", 0.6737, 0.3847, 0.6318], ["Sr", 0.7794, 0.524, 0.6934], ["Sr", 0.4843, 0.7782, 0.943], ["Sr", 0.3241, 0.8389, 0.728], ["La", 0.9339, 0.1573, 0.8357]]}, "structure_after_r2scan": {"lattice_angstrom": [[9.567, 5.524, 0.0], [-9.567, 5.524, 0.0], [0.0, 0.0, 54.456]], "sites_fractional": [["Ga", 0.0031, 0.5021, 0.5183], ["Ga", 0.1568, 0.8324, 0.5153], ["Ga", 0.9812, 0.986, 0.515], ["Ga", 0.1562, 0.3206, 0.5174], ["Ga", 0.335, 0.6628, 0.5092], ["Ga", 0.3389, 0.166, 0.5173], ["Ga", 0.5058, 0.5053, 0.5162], ["Ga", 0.6925, 0.838, 0.5135], ["Ga", 0.4906, 0.9841, 0.517], ["Ga", 0.6675, 0.341, 0.5173], ["Ga", 0.838, 0.6695, 0.5066], ["Ga", 0.8251, 0.1654, 0.5184], ["N", 0.1695, 0.6689, 0.5037], ["N", 0.3306, 0.9945, 0.5041], ["N", 0.1621, 0.1547, 0.5053], ["N", 0.3295, 0.4917, 0.5043], ["N", 0.5107, 0.8275, 0.5041], ["N", 0.5003, 0.3368, 0.504], ["N", 0.6683, 0.6651, 0.501], ["N", 0.8351, 0.0131, 0.5015], ["N", 0.6566, 0.1637, 0.5058], ["N", 0.838, 0.5008, 0.5033], ["N", 0.9996, 0.8371, 0.5002], ["N", 0.9947, 0.332, 0.5049], ["Ga", 0.1647, 0.6666, 0.4675], ["Ga", 0.3334, 0.0002, 0.4684], ["Ga", 0.1664, 0.1645, 0.4689], ["Ga", 0.3322, 0.4961, 0.4676], ["Ga", 0.5032, 0.8351, 0.4673], ["Ga", 0.5001, 0.3332, 0.4684], ["Ga", 0.6646, 0.6661, 0.4659], ["Ga", 0.8347, 0.0034, 0.4668], ["Ga", 0.6658, 0.1662, 0.4692], ["Ga", 0.8337, 0.4967, 0.4672], ["Ga", 0.0022, 0.8364, 0.4655], ["Ga", 0.9986, 0.3322, 0.469], ["N", 0.0, 0.5, 0.4558], ["N", 0.1667, 0.8333, 0.4558], ["N", 0.0, 0.0, 0.4558], ["N", 0.1667, 0.3333, 0.4558], ["N", 0.3333, 0.6667, 0.4558], ["N", 0.3333, 0.1667, 0.4558], ["N", 0.5, 0.5, 0.4558], ["N", 0.6667, 0.8333, 0.4558], ["N", 0.5, 0.0, 0.4558], ["N", 0.6667, 0.3333, 0.4558], ["N", 0.8333, 0.6667, 0.4558], ["N", 0.8333, 0.1667, 0.4558], ["Ga", 0.0, 0.5, 0.4198], ["Ga", 0.1667, 0.8333, 0.4198], ["Ga", 0.0, 0.0, 0.4198], ["Ga", 0.1667, 0.3333, 0.4198], ["Ga", 0.3333, 0.6667, 0.4198], ["Ga", 0.3333, 0.1667, 0.4198], ["Ga", 0.5, 0.5, 0.4198], ["Ga", 0.6667, 0.8333, 0.4198], ["Ga", 0.5, 0.0, 0.4198], ["Ga", 0.6667, 0.3333, 0.4198], ["Ga", 0.8333, 0.6667, 0.4198], ["Ga", 0.8333, 0.1667, 0.4198], ["N", 0.1667, 0.6667, 0.4081], ["N", 0.3333, 1.0, 0.4081], ["N", 0.1667, 0.1667, 0.4081], ["N", 0.3333, 0.5, 0.4081], ["N", 0.5, 0.8333, 0.4081], ["N", 0.5, 0.3333, 0.4081], ["N", 0.6667, 0.6667, 0.4081], ["N", 0.8333, 1.0, 0.4081], ["N", 0.6667, 0.1667, 0.4081], ["N", 0.8333, 0.5, 0.4081], ["N", 0.0, 0.8333, 0.4081], ["N", 1.0, 0.3333, 0.4081], ["Ga", 0.1667, 0.6667, 0.3722], ["Ga", 0.3333, 1.0, 0.3722], ["Ga", 0.1667, 0.1667, 0.3722], ["Ga", 0.3333, 0.5, 0.3722], ["Ga", 0.5, 0.8333, 0.3722], ["Ga", 0.5, 0.3333, 0.3722], ["Ga", 0.6667, 0.6667, 0.3722], ["Ga", 0.8333, 1.0, 0.3722], ["Ga", 0.6667, 0.1667, 0.3722], ["Ga", 0.8333, 0.5, 0.3722], ["Ga", 0.0, 0.8333, 0.3722], ["Ga", 1.0, 0.3333, 0.3722], ["N", 0.0, 0.5, 0.3604], ["N", 0.1667, 0.8333, 0.3604], ["N", 0.0, 0.0, 0.3604], ["N", 0.1667, 0.3333, 0.3604], ["N", 0.3333, 0.6667, 0.3604], ["N", 0.3333, 0.1667, 0.3604], ["N", 0.5, 0.5, 0.3604], ["N", 0.6667, 0.8333, 0.3604], ["N", 0.5, 0.0, 0.3604], ["N", 0.6667, 0.3333, 0.3604], ["N", 0.8333, 0.6667, 0.3604], ["N", 0.8333, 0.1667, 0.3604], ["Ga", 0.0, 0.5, 0.3245], ["Ga", 0.1667, 0.8333, 0.3245], ["Ga", 0.0, 0.0, 0.3245], ["Ga", 0.1667, 0.3333, 0.3245], ["Ga", 0.3333, 0.6667, 0.3245], ["Ga", 0.3333, 0.1667, 0.3245], ["Ga", 0.5, 0.5, 0.3245], ["Ga", 0.6667, 0.8333, 0.3245], ["Ga", 0.5, 0.0, 0.3245], ["Ga", 0.6667, 0.3333, 0.3245], ["Ga", 0.8333, 0.6667, 0.3245], ["Ga", 0.8333, 0.1667, 0.3245], ["N", 0.1667, 0.6667, 0.3127], ["N", 0.3333, 1.0, 0.3127], ["N", 0.1667, 0.1667, 0.3127], ["N", 0.3333, 0.5, 0.3127], ["N", 0.5, 0.8333, 0.3127], ["N", 0.5, 0.3333, 0.3127], ["N", 0.6667, 0.6667, 0.3127], ["N", 0.8333, 1.0, 0.3127], ["N", 0.6667, 0.1667, 0.3127], ["N", 0.8333, 0.5, 0.3127], ["N", 0.0, 0.8333, 0.3127], ["N", 1.0, 0.3333, 0.3127], ["H", 0.3333, 1.0, 0.294], ["H", 0.1667, 0.1667, 0.294], ["H", 0.3333, 0.5, 0.294], ["H", 0.5, 0.8333, 0.294], ["H", 0.6667, 0.6667, 0.294], ["H", 0.6667, 0.1667, 0.294], ["H", 0.8333, 0.5, 0.294], ["H", 0.0, 0.8333, 0.294], ["H", 1.0, 0.3333, 0.294], ["Ga", 0.0031, 0.5192, 0.9996], ["Ga", 0.1454, 0.8079, 0.003], ["Ga", 0.0028, 0.0005, 0.9984], ["Ga", 0.1829, 0.3602, 0.9976], ["Ga", 0.3285, 0.6417, 0.998], ["Ga", 0.3338, 0.1672, 0.9996], ["Ga", 0.5259, 0.4984, 0.9997], ["Ga", 0.67, 0.8279, 0.9995], ["Ga", 0.4905, 0.9868, 0.998], ["Ga", 0.6622, 0.3528, 0.0005], ["Ga", 0.8489, 0.6614, 0.0033], ["Ga", 0.8327, 0.1849, 0.9985], ["N", 0.1779, 0.6618, 0.0135], ["N", 0.3219, 0.9884, 0.0098], ["N", 0.1661, 0.1751, 0.009], ["N", 0.3553, 0.4992, 0.0131], ["N", 0.4977, 0.8233, 0.0097], ["N", 0.4922, 0.3242, 0.0145], ["N", 0.6812, 0.6703, 0.0125], ["N", 0.8345, 0.0091, 0.0089], ["N", 0.6562, 0.1683, 0.0094], ["N", 0.8333, 0.4922, 0.0149], ["N", 0.0004, 0.8411, 0.0144], ["N", 0.0066, 0.3462, 0.0098], ["Ga", 0.1686, 0.6654, 0.0485], ["Ga", 0.3323, 0.9991, 0.0468], ["Ga", 0.1668, 0.1689, 0.0462], ["Ga", 0.3362, 0.4998, 0.0478], ["Ga", 0.4985, 0.8308, 0.0465], ["Ga", 0.4988, 0.3327, 0.0488], ["Ga", 0.6675, 0.6667, 0.0479], ["Ga", 0.8339, 0.0016, 0.0463], ["Ga", 0.6645, 0.1672, 0.0464], ["Ga", 0.8331, 0.4983, 0.0494], ["Ga", 0.9998, 0.8352, 0.0491], ["Ga", 0.0015, 0.3356, 0.0466], ["N", 0.0, 0.5, 0.0594], ["N", 0.1667, 0.8333, 0.0594], ["N", 0.0, 0.0, 0.0594], ["N", 0.1667, 0.3333, 0.0594], ["N", 0.3333, 0.6667, 0.0594], ["N", 0.3333, 0.1667, 0.0594], ["N", 0.5, 0.5, 0.0594], ["N", 0.6667, 0.8333, 0.0594], ["N", 0.5, 0.0, 0.0594], ["N", 0.6667, 0.3333, 0.0594], ["N", 0.8333, 0.6667, 0.0594], ["N", 0.8333, 0.1667, 0.0594], ["Ga", 0.0, 0.5, 0.0954], ["Ga", 0.1667, 0.8333, 0.0954], ["Ga", 0.0, 0.0, 0.0954], ["Ga", 0.1667, 0.3333, 0.0954], ["Ga", 0.3333, 0.6667, 0.0954], ["Ga", 0.3333, 0.1667, 0.0954], ["Ga", 0.5, 0.5, 0.0954], ["Ga", 0.6667, 0.8333, 0.0954], ["Ga", 0.5, 0.0, 0.0954], ["Ga", 0.6667, 0.3333, 0.0954], ["Ga", 0.8333, 0.6667, 0.0954], ["Ga", 0.8333, 0.1667, 0.0954], ["N", 0.1667, 0.6667, 0.1071], ["N", 0.3333, 1.0, 0.1071], ["N", 0.1667, 0.1667, 0.1071], ["N", 0.3333, 0.5, 0.1071], ["N", 0.5, 0.8333, 0.1071], ["N", 0.5, 0.3333, 0.1071], ["N", 0.6667, 0.6667, 0.1071], ["N", 0.8333, 1.0, 0.1071], ["N", 0.6667, 0.1667, 0.1071], ["N", 0.8333, 0.5, 0.1071], ["N", 0.0, 0.8333, 0.1071], ["N", 1.0, 0.3333, 0.1071], ["Ga", 0.1667, 0.6667, 0.1431], ["Ga", 0.3333, 1.0, 0.1431], ["Ga", 0.1667, 0.1667, 0.1431], ["Ga", 0.3333, 0.5, 0.1431], ["Ga", 0.5, 0.8333, 0.1431], ["Ga", 0.5, 0.3333, 0.1431], ["Ga", 0.6667, 0.6667, 0.1431], ["Ga", 0.8333, 1.0, 0.1431], ["Ga", 0.6667, 0.1667, 0.1431], ["Ga", 0.8333, 0.5, 0.1431], ["Ga", 0.0, 0.8333, 0.1431], ["Ga", 1.0, 0.3333, 0.1431], ["N", 0.0, 0.5, 0.1548], ["N", 0.1667, 0.8333, 0.1548], ["N", 0.0, 0.0, 0.1548], ["N", 0.1667, 0.3333, 0.1548], ["N", 0.3333, 0.6667, 0.1548], ["N", 0.3333, 0.1667, 0.1548], ["N", 0.5, 0.5, 0.1548], ["N", 0.6667, 0.8333, 0.1548], ["N", 0.5, 0.0, 0.1548], ["N", 0.6667, 0.3333, 0.1548], ["N", 0.8333, 0.6667, 0.1548], ["N", 0.8333, 0.1667, 0.1548], ["Ga", 0.0, 0.5, 0.1908], ["Ga", 0.1667, 0.8333, 0.1908], ["Ga", 0.0, 0.0, 0.1908], ["Ga", 0.1667, 0.3333, 0.1908], ["Ga", 0.3333, 0.6667, 0.1908], ["Ga", 0.3333, 0.1667, 0.1908], ["Ga", 0.5, 0.5, 0.1908], ["Ga", 0.6667, 0.8333, 0.1908], ["Ga", 0.5, 0.0, 0.1908], ["Ga", 0.6667, 0.3333, 0.1908], ["Ga", 0.8333, 0.6667, 0.1908], ["Ga", 0.8333, 0.1667, 0.1908], ["N", 0.1667, 0.6667, 0.2025], ["N", 0.3333, 1.0, 0.2025], ["N", 0.1667, 0.1667, 0.2025], ["N", 0.3333, 0.5, 0.2025], ["N", 0.5, 0.8333, 0.2025], ["N", 0.5, 0.3333, 0.2025], ["N", 0.6667, 0.6667, 0.2025], ["N", 0.8333, 1.0, 0.2025], ["N", 0.6667, 0.1667, 0.2025], ["N", 0.8333, 0.5, 0.2025], ["N", 0.0, 0.8333, 0.2025], ["N", 1.0, 0.3333, 0.2025], ["H", 0.3333, 1.0, 0.2213], ["H", 0.1667, 0.1667, 0.2213], ["H", 0.3333, 0.5, 0.2213], ["H", 0.5, 0.8333, 0.2213], ["H", 0.6667, 0.6667, 0.2213], ["H", 0.6667, 0.1667, 0.2213], ["H", 0.8333, 0.5, 0.2213], ["H", 0.0, 0.8333, 0.2213], ["H", 1.0, 0.3333, 0.2213], ["O", 0.8288, 0.8634, 0.5397], ["N", 0.2173, 0.1568, 0.6642], ["Sr", 0.4895, 0.8167, 0.6887], ["O", 0.6914, 0.3779, 0.5503], ["O", 0.3116, 0.9619, 0.8623], ["N", 0.6361, 0.4659, 0.9721], ["Sr", 0.9919, 0.3358, 0.5742], ["Sr", 0.0863, 0.0561, 0.9091], ["O", 0.114, 0.1174, 0.5985], ["Sr", 0.0987, 0.9014, 0.6757], ["O", 0.8851, 0.1892, 0.6113], ["N", 0.0006, 0.6704, 0.9766], ["Sr", 0.134, 0.7802, 0.8881], ["O", 0.4071, 0.3652, 0.6155], ["N", 0.2547, 0.5082, 0.9681], ["N", 0.5576, 0.8556, 0.6442], ["O", 0.4482, 0.35, 0.7064], ["Sr", 0.84, 0.0325, 0.9485], ["Sr", 0.3708, 0.7916, 0.7861], ["Sr", 0.0447, 0.815, 0.7938], ["Sr", 0.231, 0.1143, 0.8425], ["O", 0.5144, 0.0038, 0.7169], ["O", 0.5459, 0.564, 0.5479], ["La", 0.8311, 0.7108, 0.9503], ["Sr", 0.0184, 0.1056, 0.7665], ["Sr", 0.1129, 0.262, 0.6322], ["O", 0.0707, 0.5304, 0.8985], ["Sr", 0.6808, 0.1148, 0.6367], ["O", 0.0218, 0.5241, 0.5509], ["O", 0.1645, 0.3036, 0.8439], ["Sr", 0.176, 0.1966, 0.7127], ["O", 0.9993, 0.9584, 0.9645], ["O", 0.3457, 0.6071, 0.5838], ["Sr", 0.8894, 0.5363, 0.7492], ["O", 0.4908, 0.4439, 0.7999], ["Sr", 0.7883, 0.2855, 0.7933], ["O", 0.4569, 0.9231, 0.5494], ["O", 0.5575, 0.1832, 0.6072], ["Sr", 0.5595, 0.7669, 0.5678], ["Sr", 0.3049, 0.7708, 0.6353], ["Sr", 0.6483, 0.0124, 0.7526], ["Sr", 0.4428, 0.1489, 0.6911], ["O", 0.8978, 0.8586, 0.7715], ["Sr", 0.6041, 0.2119, 0.9516], ["O", 0.9252, 0.4917, 0.7069], ["Sr", 0.1661, 0.3758, 0.8848], ["O", 0.9373, 0.7833, 0.9146], ["La", 0.5812, 0.1587, 0.5684], ["O", 0.2566, 0.8019, 0.6786], ["O", 0.7747, 0.5872, 0.8621], ["O", 0.9899, 0.2119, 0.917], ["O", 0.3138, 0.284, 0.9047], ["O", 0.4946, 0.2559, 0.8502], ["Sr", 0.3787, 0.3727, 0.9463], ["Sr", 0.3804, 0.4304, 0.6715], ["O", 0.1493, 0.9725, 0.7182], ["Sr", 0.7636, 0.1047, 0.895], ["Sr", 0.4561, 0.6009, 0.6224], ["O", 0.815, 0.5331, 0.7975], ["Sr", 0.4, 0.1918, 0.775], ["O", 0.6548, 0.2406, 0.9088], ["Sr", 0.8306, 0.4179, 0.8786], ["O", 0.8945, 0.0874, 0.7268], ["O", 0.713, 0.6056, 0.7358], ["O", 0.6791, 0.8772, 0.9136], ["O", 0.2333, 0.8766, 0.6031], ["La", 0.4339, 0.1657, 0.8903], ["Sr", 0.8778, 0.8544, 0.7245], ["Sr", 0.2422, 0.3568, 0.7994], ["O", 0.1415, 0.2915, 0.5498], ["Sr", 0.7905, 0.6364, 0.5637], ["O", 0.9876, 0.9981, 0.868], ["O", 0.2576, 0.2948, 0.7562], ["O", 0.2296, 0.5139, 0.645], ["Sr", 0.4393, 0.5142, 0.7355], ["N", 0.7864, 0.1989, 0.8533], ["O", 0.3381, 0.5735, 0.7021], ["Sr", 0.7571, 0.8019, 0.6454], ["O", 0.0825, 0.8072, 0.5458], ["O", 0.3566, 0.1752, 0.9658], ["Sr", 0.6751, 0.6632, 0.7761], ["O", 0.6749, 0.7987, 0.9659], ["O", 0.3768, 0.1735, 0.5503], ["Sr", 0.3065, 0.1192, 0.624], ["O", 0.1582, 0.7399, 0.7661], ["Sr", 0.0273, 0.4222, 0.9403], ["Sr", 0.224, 0.7248, 0.5699], ["Sr", 0.2266, 0.9366, 0.9543], ["O", 0.797, 0.1408, 0.5519], ["O", 0.2663, 0.9801, 0.9138], ["Sr", 0.3523, 0.3757, 0.573], ["O", 0.7328, 0.7536, 0.5951], ["Sr", 0.1333, 0.5498, 0.6836], ["O", 0.5198, 0.7499, 0.7623], ["O", 0.8289, 0.2252, 0.9652], ["Sr", 0.8795, 0.0119, 0.5852], ["O", 0.964, 0.2188, 0.7975], ["N", 0.522, 0.0516, 0.792], ["Sr", 0.7903, 0.7836, 0.8822], ["O", 0.1876, 0.0902, 0.8005], ["O", 0.6092, 0.5655, 0.6539], ["O", 0.7687, 0.2831, 0.7514], ["O", 0.4707, 0.9623, 0.9638], ["La", 0.6465, 0.4587, 0.8281], ["Sr", 0.5287, 0.0636, 0.8372], ["Sr", 0.1804, 0.9968, 0.5722], ["O", 0.6489, 0.2711, 0.6663], ["Sr", 0.7979, 0.2393, 0.7106], ["O", 0.8591, 0.7808, 0.6824], ["Sr", 0.6295, 0.3989, 0.6312], ["Sr", 0.7214, 0.5263, 0.6932], ["Sr", 0.4871, 0.7794, 0.9425], ["Sr", 0.2578, 0.8408, 0.7266], ["La", 0.9363, 0.135, 0.8357]]}, "definitions": "The barrier for holes is the channel's valence edge less the insulator's, and that for electrons is the insulator's conduction edge less the channel's. By our own rule, the glass's valence edge passes over one filled level for every 20 anions, which in oxides usually puts it 0.2 to 0.7 eV under the highest, and with nitrogen can put it further. Its conduction edge passes over up to as many empty levels that are spread over fewer than ten atoms.", "notes_on_the_results": {"known_limit": "Against 12 measured cases on GaN and SiC, ten of this method's conduction edges were within about 0.8 eV, as often high as low. MgO's was about 3 eV too low, and that of an oxide of Al and Ti 1.5 eV too high. So a change in the barrier for electrons between insulators was no better than predicting none. ", "why_null": "Most of this design's stacks have no gap, so charge can cross their interfaces and pin the line-up. The mean barriers are left null, as are those of each stack with no gap."}, "run_times": ["r²SCAN and HSE06 on the channel's crystal (4 atoms): 11 s on 16 vCPUs (Intel Xeon).", "melt, quench and vibrations of the glass with PET-MAD, 6 runs (100 atoms): 1,934 to 2,288 s each on 4 vCPUs (AMD EPYC).", "r²SCAN relaxation of the glass in the DFT code, 5 runs (100 atoms): 324 to 1,024 s each on 16 vCPUs (Intel Xeon).", "levels of the glass in the DFT code, once with HSE06 and twice with dielectric-dependent PBE0, 5 runs (100 atoms): 386 to 918 s each on 16 vCPUs (AMD EPYC, Intel Xeon).", "r²SCAN relaxation of the glass in the DFT code, with no result: 416 s on 16 vCPUs (Intel Xeon).", "melt and quench of the insulator on the channel with PET-MAD, 10 runs (282 atoms): 1,348 to 2,188 s each on 16 vCPUs (AMD EPYC).", "r²SCAN relaxation of the stack in the DFT code, 10 runs (372 atoms): 575 to 3,133 s each on 16 vCPUs (Intel Xeon)."]}